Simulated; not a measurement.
{"formula": "Cr2AlC", "space_group": "P6_3/mmc", "property": "electric field gradients and quadrupole couplings", "method": {"name": "r²SCAN", "program": "dft", "known_error": "In our tests on 74 crystals, none a known magnet or with a U, 83 quadrupole couplings lay typically 10% from the measured ones, but small ones can be far off, and in four salts with nearly degenerate d orbitals Fe's Mössbauer splittings were mostly 1.6 to 3 times too large."}, "notes": ["The gradients are for atoms at rest. Vzz is the tensor's principal value of largest size. A coupling is the size of eQVzz/h, for the isotope's tabulated quadrupole moment Q (Stone, IAEA, INDC(NDS)-0833, 2021).", "The gradients are those of the magnetic state, whose order, uneven filling of the orbitals or slight distortion can give a site a gradient or an asymmetry that the structure's symmetry forbids. Where it makes a site's atoms differ, the largest is given. An NQR line leaves out the hyperfine field of that order, which would split it.", "The remaining notes are on the crystal's structure and ground state.", "r²SCAN can give a metal moments that are too large, or that the real one lacks, and can choose the wrong order."], "caution": "Some of these results are doubtful; see the notes after them.", "values": {"sites": {"Cr": {"Vzz_1e21_V_per_m2": 0.82, "asymmetry": 0.89, "isotope": "53Cr", "quadrupole_coupling_size_MHz": 2.98, "highest_NQR_line_MHz": 1.67}, "Al": {"Vzz_1e21_V_per_m2": -3.33, "asymmetry": 0.04, "Vzz_axis": "along c", "isotope": "27Al", "quadrupole_coupling_size_MHz": 11.8, "highest_NQR_line_MHz": 3.54}, "C": {"Vzz_1e21_V_per_m2": 0.47, "asymmetry": 0.51}}}, "structure": {"cell": {"a": 2.852, "c": 12.795}, "sites": [["Cr", "4f", "1/3", "2/3", 0.5857], ["Al", "2c", "1/3", "2/3", 0.25], ["C", "2a", 0, 0, 0]], "relaxed_in": "r²SCAN", "starting_structure": "a calculated one from the Materials Project"}, "ground_state": {"method": "r²SCAN", "program": "dft", "energy_above_hull_meV_per_atom": 0, "magnetic_order": "antiferromagnetic"}, "notes_on_the_results": {"notes": ["By Löwdin's projections, Al's p orbital along the axis of Vzz holds 0.94 electrons, and the two across it 0.67 each on average. These counts move charge from anions to cations, so they compare only between sites with like neighbours, and to about 0.03 electron. They can explain a change of tens of percent in a gradient, but no smaller one.", "At Cr and C, a coarser mesh of k-points may change the gradient by up to a quarter, or by 0.04 × 10²¹ V/m² where it is small.", "Where the asymmetry is near 1, Vzz's sign and axis say little.", "The remaining notes are on the crystal's structure and ground state.", "In its magnetic order, a distortion strains the crystal by up to 0.2% and shifts atoms by up to 0.04 Å, which is averaged out in the structure that is given."]}, "run_times": {"this_property": ["r²SCAN single point with electric field gradients, 2 runs (16 atoms, spin-polarised): 31 s (504 k-points) and 36 s (1,088 k-points) on 16 vCPUs (AMD EPYC).", "r²SCAN single point (16 atoms, 504 k-points, spin-polarised): 58 s on 16 vCPUs (AMD EPYC).", "Together these used 33 vCPU-minutes."]}}